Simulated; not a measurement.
{"series": "Hf0.5Zr0.5O2 with 2 Si on cation sites, in a cell of 32 formula units, as a (001) film", "what_changes": "the strain", "about": "These values are gathered from the members' own records, and the series may have further members that aren't given here. A pair of members is compared in the methods that have both. The methods disagree on it if two put it in opposite orders, each by more than any stated margin, and it's otherwise too close to tell if one is within that margin. Signs are counted likewise. A percentage is null where the mean size is within the margin. Agreement between methods doesn't show that they're right.", "quantities": [{"quantity": "the monoclinic (P2₁/c) phase's energy over that of the polar phase in the film's named orientation, in meV per formula unit", "methods_and_checks": ["DFT, from structures that the learned potential PET-MAD proposed. Each semilocal functional has its own relaxations, and any other method is a single point on those of r²SCAN+rVV10. A film is a bulk cell, strained from its own composition's stress-free polar phase. This phase takes its lowest orientation on that plane in r²SCAN+rVV10, while the polar one that it's set against isn't turned. The other methods mostly keep that orientation, which needn't be their lowest. The nearest checks against measurements follow, for r²SCAN+rVV10. The tetragonal phase's energy over the monoclinic's at 0 K, against the heats of that change in hot HfO2 and ZrO2: 28% too high on 2 values (mark 30%); the change is 98% off. This missed our marks. Whether the dopants with which one lab found a high remanent polarisation (Y, La, Sr, Ba, Nd, Sm and Er) favour polar over monoclinic HfO2, at 6.25%, more than those with a low one (Al, Ga, In, Mg, Co and Ni): 42 of 42 pairs go the right way. This met our marks. The order within either group wasn't tested. Which way HfO2's phases move with more Y, Sr, Ba, Mg or Ce, against experiment: 5 of 6 go the right way. This met our marks. The wrong one is Mg's."], "members": [{"member": "-3%", "note": "Its own record lists a doubt. The cell that is listed as the monoclinic phase is strongly distorted, and lies 37% of the way to the tetragonal phase.", "r²SCAN": -44.2, "PBEsol": -39.3, "LDA": -28.6, "HSE06": -60.4}, {"member": "-2%", "note": "Its own record lists a doubt. The cell that is listed as the monoclinic phase is strongly distorted, and lies 33% of the way to the tetragonal phase.", "r²SCAN": -45.6, "PBEsol": -37.4, "LDA": -26.6, "HSE06": -61.6}, {"member": "-1%", "note": "No value, as the polar phase distorted past our own limits for counting it as that phase, or changed its variant."}, {"member": "0%", "note": "No value, as the polar phase distorted past our own limits for counting it as that phase, or changed its variant."}, {"member": "1%", "note": "No value, as the polar phase distorted past our own limits for counting it as that phase, or changed its variant."}, {"member": "2%", "note": "No value, as the polar phase distorted past our own limits for counting it as that phase, or changed its variant."}, {"member": "3%", "note": "No value, as the polar phase relaxed to a structure nearer to the monoclinic phase."}]}, {"quantity": "the tetragonal (P4₂/nmc) phase's energy over that of the polar phase in the film's named orientation, in meV per formula unit", "methods_and_checks": ["DFT, from structures that the learned potential PET-MAD proposed. Each semilocal functional has its own relaxations, and any other method is a single point on those of r²SCAN+rVV10. A film is a bulk cell, strained from its own composition's stress-free polar phase. This phase takes its lowest orientation on that plane in r²SCAN+rVV10, while the polar one that it's set against isn't turned. The other methods mostly keep that orientation, which needn't be their lowest. The nearest checks against measurements follow, for r²SCAN+rVV10. The tetragonal phase's energy over the monoclinic's at 0 K, against the heats of that change in hot HfO2 and ZrO2: 28% too high on 2 values (mark 30%); the change is 98% off. This missed our marks. Whether the dopants with which one lab found a high remanent polarisation (Y, La, Sr, Ba, Nd, Sm and Er) favour polar over monoclinic HfO2, at 6.25%, more than those with a low one (Al, Ga, In, Mg, Co and Ni): 42 of 42 pairs go the right way. This met our marks. The order within either group wasn't tested. Which way HfO2's phases move with more Y, Sr, Ba, Mg or Ce, against experiment: 5 of 6 go the right way. This met our marks. The wrong one is Mg's."], "members": [{"member": "-3%", "note": "Its own record lists a doubt. The cell that is listed as tetragonal is so only on average. It has distorted with the cell's own period, and only 47% of the Hf and Zr that could have eight bonds keep them. An undistorted tetragonal phase would lie higher.", "r²SCAN+rVV10": -51.7, "r²SCAN": -51.3, "PBEsol": -48.2, "LDA": -55.3, "HSE06": -59.8}, {"member": "-2%", "note": "Its own record lists a doubt. The cell that is listed as tetragonal is so only on average. It has distorted with the cell's own period, and only 40% of the Hf and Zr that could have eight bonds keep them. An undistorted tetragonal phase would lie higher.", "r²SCAN+rVV10": -46.5, "r²SCAN": -40.9, "PBEsol": -34.6, "LDA": -40.9, "HSE06": -49.4}, {"member": "-1%", "note": "No value, as the polar phase distorted past our own limits for counting it as that phase, or changed its variant."}, {"member": "0%", "note": "No value, as the polar phase distorted past our own limits for counting it as that phase, or changed its variant."}, {"member": "1%", "note": "No value, as the polar phase distorted past our own limits for counting it as that phase, or changed its variant."}, {"member": "2%", "note": "No value, as the polar phase distorted past our own limits for counting it as that phase, or changed its variant."}, {"member": "3%", "note": "No value, as the polar phase relaxed to a structure nearer to the monoclinic phase."}], "agreement": {"margin": 2.0, "all methods": {"on_each_member's_sign": {"agree": 2, "disagree": 0}, "on_each_pair's_order": {"agree": 1, "disagree": 0}}, "r²SCAN against r²SCAN+rVV10": {"on_each_member's_sign": {"agree": 2, "disagree": 0}, "on_each_pair's_order": {"agree": 1, "disagree": 0}, "mean_difference": 3.0, "mean_absolute_difference_as_percent_of_the_mean_size": 6.1, "mean_absolute_difference_in_changes_between_members_as_percent_of_their_mean_size": 100.0}, "PBEsol against r²SCAN+rVV10": {"on_each_member's_sign": {"agree": 2, "disagree": 0}, "on_each_pair's_order": {"agree": 1, "disagree": 0}, "mean_difference": 7.7, "mean_absolute_difference_as_percent_of_the_mean_size": 15.7, "mean_absolute_difference_in_changes_between_members_as_percent_of_their_mean_size": 161.5}, "LDA against r²SCAN+rVV10": {"on_each_member's_sign": {"agree": 2, "disagree": 0}, "on_each_pair's_order": {"agree": 1, "disagree": 0}, "mean_difference": 1.0, "mean_absolute_difference_as_percent_of_the_mean_size": 9.4, "mean_absolute_difference_in_changes_between_members_as_percent_of_their_mean_size": 176.9}, "HSE06 against r²SCAN+rVV10": {"on_each_member's_sign": {"agree": 2, "disagree": 0}, "on_each_pair's_order": {"agree": 1, "disagree": 0}, "mean_difference": -5.5, "mean_absolute_difference_as_percent_of_the_mean_size": 11.2, "mean_absolute_difference_in_changes_between_members_as_percent_of_their_mean_size": 100.0}}}, {"quantity": "the polar phase's gap, in eV", "methods_and_checks": ["DFT, from structures that the learned potential PET-MAD proposed. Each semilocal functional has its own relaxations, and any other method is a single point on those of r²SCAN+rVV10. A film is a bulk cell, strained from its own composition's stress-free polar phase. The gap counts a defect's level. The nearest checks against measurements follow. The HSE06 gap, against a film of Hf0.5Zr0.5O2: 6% too high on 1 value (mark 10%). This met our marks."], "members": [{"member": "-3%", "r²SCAN+rVV10": 4.43, "r²SCAN": 4.43, "PBEsol": 3.87, "LDA": 3.87, "HSE06": 5.6}, {"member": "-2%", "r²SCAN+rVV10": 4.39, "r²SCAN": 4.42, "PBEsol": 3.95, "LDA": 3.93, "HSE06": 5.54}, {"member": "-1%", "note": "No value, as the polar phase distorted past our own limits for counting it as that phase, or changed its variant."}, {"member": "0%", "note": "No value, as the polar phase distorted past our own limits for counting it as that phase, or changed its variant."}, {"member": "1%", "note": "No value, as the polar phase distorted past our own limits for counting it as that phase, or changed its variant."}, {"member": "2%", "note": "No value, as the polar phase distorted past our own limits for counting it as that phase, or changed its variant."}, {"member": "3%", "note": "No value, as the polar phase relaxed to a structure nearer to the monoclinic phase."}], "agreement": {"margin": 0.03, "all methods": {"on_each_member's_sign": {"agree": 2, "disagree": 0}, "on_each_pair's_order": {"agree": 0, "disagree": 1}}, "r²SCAN against r²SCAN+rVV10": {"on_each_member's_sign": {"agree": 2, "disagree": 0}, "on_each_pair's_order": {"agree": 0, "disagree": 0, "too_close_to_tell": 1}, "mean_difference": 0.015, "mean_absolute_difference_as_percent_of_the_mean_size": 0.3, "mean_absolute_difference_in_changes_between_members_as_percent_of_their_mean_size": 75.0}, "PBEsol against r²SCAN+rVV10": {"on_each_member's_sign": {"agree": 2, "disagree": 0}, "on_each_pair's_order": {"agree": 0, "disagree": 1}, "mean_difference": -0.5, "mean_absolute_difference_as_percent_of_the_mean_size": 11.3, "mean_absolute_difference_in_changes_between_members_as_percent_of_their_mean_size": 300.0}, "LDA against r²SCAN+rVV10": {"on_each_member's_sign": {"agree": 2, "disagree": 0}, "on_each_pair's_order": {"agree": 0, "disagree": 1}, "mean_difference": -0.51, "mean_absolute_difference_as_percent_of_the_mean_size": 11.6, "mean_absolute_difference_in_changes_between_members_as_percent_of_their_mean_size": 250.0}, "HSE06 against r²SCAN+rVV10": {"on_each_member's_sign": {"agree": 2, "disagree": 0}, "on_each_pair's_order": {"agree": 1, "disagree": 0}, "mean_difference": 1.16, "mean_absolute_difference_as_percent_of_the_mean_size": 26.3, "mean_absolute_difference_in_changes_between_members_as_percent_of_their_mean_size": 50.0}}}, {"quantity": "the barrier to uniform reversal by the tetragonal structure, in meV per formula unit", "methods_and_checks": ["DFT, from structures that the learned potential PET-MAD proposed. Each semilocal functional has its own relaxations, and any other method is a single point on those of r²SCAN+rVV10. A film is a bulk cell, strained from its own composition's stress-free polar phase. A barrier is its top over the starting state, so it leaves out the larger climb from any lower structure on the way. Barriers have no measured values. The nearest checks against measurements follow, for r²SCAN+rVV10. The steepest slope of a uniform reversal's energy against its polarisation, on the route where it's least, against the coercive fields along c of (111) HfO2 films with Ce, Y or Zr: 7.7 times as large on 5 values (mark 50%). This missed our marks. Films switch by nuclei and moving walls."], "members": [{"member": "-3%", "r²SCAN+rVV10": 87.2, "r²SCAN": 82.5, "PBEsol": 80.4, "LDA": 78.0, "HSE06": 80.6}, {"member": "-2%", "r²SCAN+rVV10": 37.9, "r²SCAN": 38.9, "PBEsol": 49.2, "LDA": 49.7, "HSE06": 36.8}, {"member": "-1%", "note": "No value, as the polar phase distorted past our own limits for counting it as that phase, or changed its variant."}, {"member": "0%", "note": "No value, as the polar phase distorted past our own limits for counting it as that phase, or changed its variant."}, {"member": "1%", "note": "No value, as the polar phase distorted past our own limits for counting it as that phase, or changed its variant."}, {"member": "2%", "note": "No value, as the polar phase distorted past our own limits for counting it as that phase, or changed its variant."}, {"member": "3%", "note": "No value, as the polar phase relaxed to a structure nearer to the monoclinic phase."}], "agreement": {"margin": 2.0, "all methods": {"on_each_member's_sign": {"agree": 2, "disagree": 0}, "on_each_pair's_order": {"agree": 1, "disagree": 0}}, "r²SCAN against r²SCAN+rVV10": {"on_each_member's_sign": {"agree": 2, "disagree": 0}, "on_each_pair's_order": {"agree": 1, "disagree": 0}, "mean_difference": -1.85, "mean_absolute_difference_as_percent_of_the_mean_size": 4.6, "mean_absolute_difference_in_changes_between_members_as_percent_of_their_mean_size": 11.6}, "PBEsol against r²SCAN+rVV10": {"on_each_member's_sign": {"agree": 2, "disagree": 0}, "on_each_pair's_order": {"agree": 1, "disagree": 0}, "mean_difference": 2.25, "mean_absolute_difference_as_percent_of_the_mean_size": 14.5, "mean_absolute_difference_in_changes_between_members_as_percent_of_their_mean_size": 36.7}, "LDA against r²SCAN+rVV10": {"on_each_member's_sign": {"agree": 2, "disagree": 0}, "on_each_pair's_order": {"agree": 1, "disagree": 0}, "mean_difference": 1.3, "mean_absolute_difference_as_percent_of_the_mean_size": 16.8, "mean_absolute_difference_in_changes_between_members_as_percent_of_their_mean_size": 42.6}, "HSE06 against r²SCAN+rVV10": {"on_each_member's_sign": {"agree": 2, "disagree": 0}, "on_each_pair's_order": {"agree": 1, "disagree": 0}, "mean_difference": -3.85, "mean_absolute_difference_as_percent_of_the_mean_size": 6.2, "mean_absolute_difference_in_changes_between_members_as_percent_of_their_mean_size": 11.2}}}, {"quantity": "the barrier to uniform reversal across the cation planes, in meV per formula unit", "methods_and_checks": ["DFT, from structures that the learned potential PET-MAD proposed. Each semilocal functional has its own relaxations, and any other method is a single point on those of r²SCAN+rVV10. A film is a bulk cell, strained from its own composition's stress-free polar phase. A barrier is its top over the starting state, so it leaves out the larger climb from any lower structure on the way. Barriers have no measured values. The nearest checks against measurements follow, for r²SCAN+rVV10. The steepest slope of a uniform reversal's energy against its polarisation, on the route where it's least, against the coercive fields along c of (111) HfO2 films with Ce, Y or Zr: 7.7 times as large on 5 values (mark 50%). This missed our marks. Films switch by nuclei and moving walls."], "members": [{"member": "-3%", "r²SCAN+rVV10": 134.8, "r²SCAN": 147.6, "PBEsol": 131.4, "LDA": 123.8, "HSE06": 159.9}, {"member": "-2%", "r²SCAN+rVV10": 159.1, "r²SCAN": 170.5, "PBEsol": 162.3, "LDA": 137.1, "HSE06": 182.1}, {"member": "-1%", "note": "No value, as the polar phase distorted past our own limits for counting it as that phase, or changed its variant."}, {"member": "0%", "note": "No value, as the polar phase distorted past our own limits for counting it as that phase, or changed its variant."}, {"member": "1%", "note": "No value, as the polar phase distorted past our own limits for counting it as that phase, or changed its variant."}, {"member": "2%", "note": "No value, as the polar phase distorted past our own limits for counting it as that phase, or changed its variant."}, {"member": "3%", "note": "No value, as the polar phase relaxed to a structure nearer to the monoclinic phase."}], "agreement": {"margin": 2.0, "all methods": {"on_each_member's_sign": {"agree": 2, "disagree": 0}, "on_each_pair's_order": {"agree": 1, "disagree": 0}}, "r²SCAN against r²SCAN+rVV10": {"on_each_member's_sign": {"agree": 2, "disagree": 0}, "on_each_pair's_order": {"agree": 1, "disagree": 0}, "mean_difference": 12.1, "mean_absolute_difference_as_percent_of_the_mean_size": 8.2, "mean_absolute_difference_in_changes_between_members_as_percent_of_their_mean_size": 5.8}, "PBEsol against r²SCAN+rVV10": {"on_each_member's_sign": {"agree": 2, "disagree": 0}, "on_each_pair's_order": {"agree": 1, "disagree": 0}, "mean_difference": -0.1, "mean_absolute_difference_as_percent_of_the_mean_size": 2.2, "mean_absolute_difference_in_changes_between_members_as_percent_of_their_mean_size": 27.2}, "LDA against r²SCAN+rVV10": {"on_each_member's_sign": {"agree": 2, "disagree": 0}, "on_each_pair's_order": {"agree": 1, "disagree": 0}, "mean_difference": -16.5, "mean_absolute_difference_as_percent_of_the_mean_size": 11.2, "mean_absolute_difference_in_changes_between_members_as_percent_of_their_mean_size": 45.3}, "HSE06 against r²SCAN+rVV10": {"on_each_member's_sign": {"agree": 2, "disagree": 0}, "on_each_pair's_order": {"agree": 1, "disagree": 0}, "mean_difference": 24.0, "mean_absolute_difference_as_percent_of_the_mean_size": 16.4, "mean_absolute_difference_in_changes_between_members_as_percent_of_their_mean_size": 8.6}}}, {"quantity": "the barrier on the lowest free path found, in meV per formula unit", "methods_and_checks": ["DFT, from structures that the learned potential PET-MAD proposed. Each semilocal functional has its own relaxations, and any other method is a single point on those of r²SCAN+rVV10. A film is a bulk cell, strained from its own composition's stress-free polar phase. A barrier is its top over the starting state, so it leaves out the larger climb from any lower structure on the way. On a free path the rows of atoms needn't reverse in step, so its barrier depends on the cell's size. The main method is r²SCAN+rVV10. The other methods have only the saddle that is highest in the main one. Barriers have no measured values. The nearest checks against measurements follow, for r²SCAN+rVV10. The steepest slope of a uniform reversal's energy against its polarisation, on the route where it's least, against the coercive fields along c of (111) HfO2 films with Ce, Y or Zr: 7.7 times as large on 5 values (mark 50%). This missed our marks. Films switch by nuclei and moving walls."], "members": [{"member": "-3%", "r²SCAN+rVV10": 23.5, "r²SCAN": 20.1, "PBEsol": 21.8, "LDA": 19.3, "HSE06": 18.6}, {"member": "-2%", "note": "Its own record lists a doubt. In PET-MAD the free path passes through a structure 27 meV per formula unit below both polar states. The barrier that is given counts from the start, and the climb out of that structure is larger.", "r²SCAN+rVV10": 1.6, "r²SCAN": 3.2, "PBEsol": 9.4, "LDA": 10.3, "HSE06": 2.4}, {"member": "-1%", "note": "No value, as the polar phase distorted past our own limits for counting it as that phase, or changed its variant."}, {"member": "0%", "note": "No value, as the polar phase distorted past our own limits for counting it as that phase, or changed its variant."}, {"member": "1%", "note": "No value, as the polar phase distorted past our own limits for counting it as that phase, or changed its variant."}, {"member": "2%", "note": "No value, as the polar phase distorted past our own limits for counting it as that phase, or changed its variant."}, {"member": "3%", "note": "No value, as the polar phase relaxed to a structure nearer to the monoclinic phase."}], "agreement": {"margin": 2.0, "all methods": {"on_each_member's_sign": {"agree": 1, "disagree": 0, "too_close_to_tell": 1}, "on_each_pair's_order": {"agree": 1, "disagree": 0}}, "r²SCAN against r²SCAN+rVV10": {"on_each_member's_sign": {"agree": 1, "disagree": 0, "too_close_to_tell": 1}, "on_each_pair's_order": {"agree": 1, "disagree": 0}, "mean_difference": -0.9, "mean_absolute_difference_as_percent_of_the_mean_size": 19.9, "mean_absolute_difference_in_changes_between_members_as_percent_of_their_mean_size": 22.8}, "PBEsol against r²SCAN+rVV10": {"on_each_member's_sign": {"agree": 1, "disagree": 0, "too_close_to_tell": 1}, "on_each_pair's_order": {"agree": 1, "disagree": 0}, "mean_difference": 3.05, "mean_absolute_difference_as_percent_of_the_mean_size": 37.8, "mean_absolute_difference_in_changes_between_members_as_percent_of_their_mean_size": 43.4}, "LDA against r²SCAN+rVV10": {"on_each_member's_sign": {"agree": 1, "disagree": 0, "too_close_to_tell": 1}, "on_each_pair's_order": {"agree": 1, "disagree": 0}, "mean_difference": 2.25, "mean_absolute_difference_as_percent_of_the_mean_size": 51.4, "mean_absolute_difference_in_changes_between_members_as_percent_of_their_mean_size": 58.9}, "HSE06 against r²SCAN+rVV10": {"on_each_member's_sign": {"agree": 1, "disagree": 0, "too_close_to_tell": 1}, "on_each_pair's_order": {"agree": 1, "disagree": 0}, "mean_difference": -2.05, "mean_absolute_difference_as_percent_of_the_mean_size": 22.7, "mean_absolute_difference_in_changes_between_members_as_percent_of_their_mean_size": 26.0}}}, {"quantity": "the polarisation that reverses by the tetragonal structure, in μC/cm²", "methods_and_checks": ["DFT, from structures that the learned potential PET-MAD proposed. Each semilocal functional has its own relaxations, and any other method is a single point on those of r²SCAN+rVV10. A film is a bulk cell, strained from its own composition's stress-free polar phase. The nearest checks against measurements follow, for r²SCAN+rVV10. The polarisation by the tetragonal route, against spontaneous ones inferred from Y-doped HfO2 films: 12% off on 3 values (mark 20%). This met our marks. That polarisation, against √3 times the remanent one of (111) HfO2 films with Ce, Y or Zr: 2.1 times as large on 5 values (mark 20%); the changes are 46% off; 2 of 2 go the right way. This missed our marks. A remanent value counts only the part of a film that is polar and switches."], "members": [{"member": "-3%", "r²SCAN+rVV10": 57.2, "r²SCAN": 55.8, "PBEsol": 57.6, "LDA": 58.7}, {"member": "-2%", "r²SCAN+rVV10": 50.1, "r²SCAN": 48.1, "PBEsol": 51.1, "LDA": 53.1}, {"member": "-1%", "note": "No value, as the polar phase distorted past our own limits for counting it as that phase, or changed its variant."}, {"member": "0%", "note": "No value, as the polar phase distorted past our own limits for counting it as that phase, or changed its variant."}, {"member": "1%", "note": "No value, as the polar phase distorted past our own limits for counting it as that phase, or changed its variant."}, {"member": "2%", "note": "No value, as the polar phase distorted past our own limits for counting it as that phase, or changed its variant."}, {"member": "3%", "note": "No value, as the polar phase relaxed to a structure nearer to the monoclinic phase."}], "agreement": {"margin": 0.3, "all methods": {"on_each_member's_sign": {"agree": 2, "disagree": 0}, "on_each_pair's_order": {"agree": 1, "disagree": 0}}, "r²SCAN against r²SCAN+rVV10": {"on_each_member's_sign": {"agree": 2, "disagree": 0}, "on_each_pair's_order": {"agree": 1, "disagree": 0}, "mean_difference": -1.7, "mean_absolute_difference_as_percent_of_the_mean_size": 3.2, "mean_absolute_difference_in_changes_between_members_as_percent_of_their_mean_size": 8.5}, "PBEsol against r²SCAN+rVV10": {"on_each_member's_sign": {"agree": 2, "disagree": 0}, "on_each_pair's_order": {"agree": 1, "disagree": 0}, "mean_difference": 0.7, "mean_absolute_difference_as_percent_of_the_mean_size": 1.3, "mean_absolute_difference_in_changes_between_members_as_percent_of_their_mean_size": 8.5}, "LDA against r²SCAN+rVV10": {"on_each_member's_sign": {"agree": 2, "disagree": 0}, "on_each_pair's_order": {"agree": 1, "disagree": 0}, "mean_difference": 2.25, "mean_absolute_difference_as_percent_of_the_mean_size": 4.2, "mean_absolute_difference_in_changes_between_members_as_percent_of_their_mean_size": 21.1}}}, {"quantity": "the polarisation that reverses across the cation planes, in μC/cm²", "methods_and_checks": ["DFT, from structures that the learned potential PET-MAD proposed. Each semilocal functional has its own relaxations, and any other method is a single point on those of r²SCAN+rVV10. A film is a bulk cell, strained from its own composition's stress-free polar phase. The nearest checks against measurements follow, for r²SCAN+rVV10. The polarisation by the tetragonal route, against spontaneous ones inferred from Y-doped HfO2 films: 12% off on 3 values (mark 20%). This met our marks. That polarisation, against √3 times the remanent one of (111) HfO2 films with Ce, Y or Zr: 2.1 times as large on 5 values (mark 20%); the changes are 46% off; 2 of 2 go the right way. This missed our marks. A remanent value counts only the part of a film that is polar and switches."], "members": [{"member": "-3%", "r²SCAN+rVV10": 73.3, "r²SCAN": 74.7, "PBEsol": 73.0, "LDA": 74.0}, {"member": "-2%", "r²SCAN+rVV10": 79.2, "r²SCAN": 80.7, "PBEsol": 78.3, "LDA": 77.9}, {"member": "-1%", "note": "No value, as the polar phase distorted past our own limits for counting it as that phase, or changed its variant."}, {"member": "0%", "note": "No value, as the polar phase distorted past our own limits for counting it as that phase, or changed its variant."}, {"member": "1%", "note": "No value, as the polar phase distorted past our own limits for counting it as that phase, or changed its variant."}, {"member": "2%", "note": "No value, as the polar phase distorted past our own limits for counting it as that phase, or changed its variant."}, {"member": "3%", "note": "No value, as the polar phase relaxed to a structure nearer to the monoclinic phase."}], "agreement": {"margin": 0.3, "all methods": {"on_each_member's_sign": {"agree": 2, "disagree": 0}, "on_each_pair's_order": {"agree": 1, "disagree": 0}}, "r²SCAN against r²SCAN+rVV10": {"on_each_member's_sign": {"agree": 2, "disagree": 0}, "on_each_pair's_order": {"agree": 1, "disagree": 0}, "mean_difference": 1.45, "mean_absolute_difference_as_percent_of_the_mean_size": 1.9, "mean_absolute_difference_in_changes_between_members_as_percent_of_their_mean_size": 1.7}, "PBEsol against r²SCAN+rVV10": {"on_each_member's_sign": {"agree": 2, "disagree": 0}, "on_each_pair's_order": {"agree": 1, "disagree": 0}, "mean_difference": -0.6, "mean_absolute_difference_as_percent_of_the_mean_size": 0.8, "mean_absolute_difference_in_changes_between_members_as_percent_of_their_mean_size": 10.2}, "LDA against r²SCAN+rVV10": {"on_each_member's_sign": {"agree": 2, "disagree": 0}, "on_each_pair's_order": {"agree": 1, "disagree": 0}, "mean_difference": -0.3, "mean_absolute_difference_as_percent_of_the_mean_size": 1.3, "mean_absolute_difference_in_changes_between_members_as_percent_of_their_mean_size": 33.9}}}]}